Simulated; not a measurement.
{"material": "amorphous Si₄₅Li₂₉La₁₇B₉ oxide", "family": "silicate glasses and oxynitrides", "design": {"base": "Si", "second": "B", "second_percent": 9, "third": "La", "third_percent": 17, "fourth": "Li", "fourth_percent": 29, "nitrogen": 0}, "nominal_atomic_percent": {"B": 3.7, "La": 6.98, "Li": 11.91, "O": 58.93, "Si": 18.48}, "method": "The learned potential PET-MAD-S 1.6 cooled 6 melts of about 99 atoms (starting temperature 3800 to 4400 K) at 100 to 120 K/ps, with its pressure corrected to DFT's, to 45% of their starting temperature, and then to 300 K in a few ps. r²SCAN+rVV10 then relaxed each glass's atoms and volume at 0 K. Springs kept the hot anions from pairing. So fast a quench leaves more disorder than a real glass has, and the composition may really crystallise or unmix. VASP then calculated the cells in r²SCAN+rVV10 at one k-point, without spin. A cell counts as relaxed if no force is over 0.15 eV/Å. A learned potential proposes how the ions follow a strain or a field, and directions in which it slides are pinned. That can leave one cell's modulus a fifth too high. The moduli are Voigt's averages, an upper bound. Neighbours are counted within 1.32 times the cation's usual distance to its three nearest anions, and their means are over the cations. The mean bond length averages each kind of bond's median. The formation energy is from the elements' crystals and molecules, whose runs had their own cutoff and k-meshes, with no correction. ε∞ and the Born charges are plain r²SCAN's. The spectrum is VASP's r²SCAN+U, with a U of 3 eV on La's 4f shell, in Dudarev's form. It is of independent electrons on a 2×2×2 mesh, with the empty bands raised by HSE06's shift from r²SCAN+U's levels. Tauc's line is fitted where α is 30,000 to 200,000 per cm, and no gap is given where it ends well below the cells' lowest transitions. The index is at 633 nm, from ε∞ in a finite field, with that spectrum's dispersion.", "check_against_measurements": {"summary": "Against measurements on dense films and bulk glasses of oxides and oxynitrides, this method's mean error, and its root-mean-square error in a change, were: density 1% low and 5% (45 cases); Young's modulus 18% low and 21% (29 cases); index 1% high and 3% (34 cases); dielectric constant κ 3% low and 37% (76 cases); Tauc gap 13% low and 23% (31 cases, and 1 with no value). Over amorphous materials of all sorts, they were 1% high and 2% for 50 bond lengths, and 1% high and 13% for 53 coordination numbers. No formation energy or thermal conductivity was compared. Those cases had no U on La, so the Tauc gap and the index with it haven't been compared with measurements.", "properties": {"density": {"bar": "met", "least_change_taken_as_resolved": "12%"}, "Young's modulus": {"bar": "missed, with an error in a change of 21% (23% among films), against a bar of 11% and 64% for predicting no change", "least_change_taken_as_resolved": "26%"}, "refractive index": {"bar": "missed, with an error in a change of 4.1% among films, against a bar of 3.5% and 19% for predicting no change", "least_change_taken_as_resolved": "7%"}, "dielectric constant κ": {"bar": "missed, with an error in a change of 37% (45% among films), against a bar of 15% and 90% for predicting no change", "least_change_taken_as_resolved": "57%"}, "Tauc gap": {"bar": "missed, with an error in a change of 23%, against a bar of 9% and 39% for predicting no change", "least_change_taken_as_resolved": "26%"}, "mean bond length": {"bar": "missed, with an error in a change of 2.7% among films, against a bar of 2% and 22% for predicting no change", "least_change_taken_as_resolved": "4%"}, "mean coordination number": {"bar": "missed, with an error in a change of 13% (15% among films), against a bar of 10% and 69% for predicting no change", "least_change_taken_as_resolved": "17%"}}}, "density_g_per_cm3": {"mean": 3.291, "standard_error": 0.037, "cells": 6}, "youngs_modulus_gpa": {"mean": 69.673, "standard_error": 1.526, "cells": 5}, "refractive_index": {"mean": 1.638, "standard_error": 0.005, "cells": 4}, "static_dielectric_constant": {"mean": 8.198, "standard_error": 0.277, "cells": 4}, "tauc_gap_ev": {"mean": 6.674, "standard_error": 0.078, "cells": 4}, "mean_coordination": {"mean": 4.406, "standard_error": 0.038, "cells": 6}, "mean_bond_length_angstrom": {"mean": 1.941, "standard_error": 0.008, "cells": 6}, "formation_energy_ev_per_atom": {"mean": -3.007, "standard_error": 0.01, "cells": 6}, "reuss_lower_bound_on_youngs_modulus_gpa": 61.92, "neighbours": {"B": {"O": {"number": 3.091, "median_distance_angstrom": 1.387}}, "La": {"O": {"number": 7.073, "median_distance_angstrom": 2.498}}, "Li": {"O": {"number": 3.901, "median_distance_angstrom": 1.991}}, "O": {"B": {"number": 0.194, "median_distance_angstrom": 1.387}, "La": {"number": 0.829, "median_distance_angstrom": 2.498}, "Li": {"number": 0.791, "median_distance_angstrom": 1.991}, "Si": {"number": 1.257, "median_distance_angstrom": 1.629}}, "Si": {"O": {"number": 4.0, "median_distance_angstrom": 1.629}}}, "spectrum": {"note": "Near and below the gap it includes the defect states that so fast a quench leaves.", "photon_energy_ev": [5.7, 6.2, 6.7, 7.2, 7.7, 8.2, 8.7, 9.2, 9.7], "epsilon_2": [0.0, 0.005, 0.042, 0.168, 0.499, 1.132, 1.834, 2.231, 2.412]}, "notes_on_the_results": {"remarks": ["Cell 4 gave no elastic constants. They came out unstable, which this method's noise can cause.", "HSE06's highest filled and lowest empty levels at Γ, which may be a defect's, lie 6.18, 5.56, 6.02, 6.01 eV apart in the cells. It puts the six levels on each side of the gap 1.18 eV further apart, on average, than r²SCAN+U does.", "Tauc's line is fitted to the cells' mean r²SCAN+U spectrum of independent electrons, raised by that much, where α is 30,000 to 200,000 cm⁻¹. α first reaches 10,000 cm⁻¹ at 6.85 eV and 100,000 cm⁻¹ at 7.75 eV.", "The cells' own indices are 1.639, 1.642, 1.647, 1.625, and those cells' mean density is 3.260 g/cm³."]}, "run_times": ["melt and quench on the learned potential PET-MAD-S 1.6 (with VASP's single points, to correct its pressure), 6 runs (97 to 104 atoms): 6,857 to 7,786 s each on 4 vCPUs (AMD EPYC).", "r²SCAN+rVV10 relaxation in VASP, 6 runs (97 to 104 atoms): 276 to 689 s each on 16 vCPUs (AMD EPYC, Intel Xeon).", "r²SCAN response to a field in VASP, 4 runs (98 to 104 atoms): 1,065 to 2,296 s each on 16 vCPUs (AMD EPYC, Intel Xeon).", "r²SCAN+rVV10 force constants in VASP, 4 runs (98 to 104 atoms): 518 to 803 s each on 16 vCPUs (AMD EPYC, Intel Xeon).", "r²SCAN+rVV10 elastic constants in VASP, 5 runs (97 to 104 atoms): 1,026 to 1,355 s each on 16 vCPUs (AMD EPYC, Intel Xeon).", "HSE06 levels in VASP, 4 runs (98 to 104 atoms): 147 to 265 s each on 16 vCPUs (AMD EPYC, Intel Xeon).", "r²SCAN response to a field in VASP (again, by damped steps, as the Born charges had missed their sum rule), 2 runs (98 to 104 atoms): 2,049 to 2,329 s each on 16 vCPUs (AMD EPYC).", "r²SCAN+rVV10 elastic constants in VASP, with no result: 1,503 s on 16 vCPUs (AMD EPYC).", "r²SCAN+U levels in VASP, 4 runs (98 to 104 atoms): 129 to 278 s each on 4 vCPUs (AMD EPYC).", "r²SCAN+U optical spectrum in VASP, 4 runs (98 to 104 atoms): 371 to 1,232 s each on 16 vCPUs (AMD EPYC, Intel Xeon)."]}